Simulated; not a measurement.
{"formula": "CaLa3Zn2", "space_group": "Pmc2_1", "property": "relaxed structure and formation energy", "method": {"name": "r²SCAN", "program": "dft", "known_error": "On alloys and other crystals with few anions or none in our tests, it missed measured formation enthalpies by 0.05 eV per atom and volumes by 1.5% on average. Its competing phases and elements may have used any of our builds. Put on one zero, their energies agreed within 0.13 meV per atom in nine of ten, but about one magnetic run in fifty ended in another state."}, "notes": ["A learned potential took the relaxation's first steps, and DFT finished it. No distortion of lower symmetry was looked for, except any that an order of spins or orbitals brings, so the crystal may be unstable against one.", "The hull is built from a list of measured and predicted phases of these elements, in the same method. Most of those were relaxed by a learned potential and then loosely by DFT, which in a few left the potential's cell as it was.", "The states at the Fermi level are averaged over about 0.1 eV.", "A label such as La1 counts that element's sites, in the structure's order.", "The formation energy is relative to fcc Ca, double hcp La and hcp Zn."], "structure": {"cell": {"a": 5.276, "b": 9.557, "c": 7.086}, "sites": [["Ca", "2a", 0, 0.057, 0], ["La", "2a", 0, 0.3324, 0.342], ["La", "2b", 0.5, 0.1645, 0.6866], ["La", "2b", 0.5, 0.4352, 0.0153], ["Zn", "2a", 0, 0.345, 0.7753], ["Zn", "2b", 0.5, 0.1515, 0.2464]], "relaxed_in": "r²SCAN", "before_relaxation": {"source": "a calculated one from the Alexandria database", "space_group": "Pmc2_1", "cell": {"a": 5.306, "b": 9.614, "c": 7.009}, "sites": [["Ca", "2a", 0, 0.0525, 0], ["La", "2a", 0, 0.3309, 0.3402], ["La", "2b", 0.5, 0.1688, 0.6913], ["La", "2b", 0.5, 0.4406, 0.0175], ["Zn", "2a", 0, 0.3454, 0.7829], ["Zn", "2b", 0.5, 0.1506, 0.2428]]}}, "values": {"formation_energy_eV_per_atom": -0.22, "energy_above_hull_meV_per_atom": 13, "cohesive_energy_eV_per_atom": 3.02, "band_gap_eV": 0.0, "states_at_fermi_level_per_eV_per_atom": 0.77, "unenhanced_sommerfeld_coefficient_mJ_per_K2_per_mol_of_atoms": 1.81, "density_g_per_cm3": 5.46, "volume_Å3_per_atom": 29.77, "magnetic_order": "none", "dimensions_of_bonding": 3, "is_polar": true, "nearest_neighbours_Å": {"La–Zn": 3.05, "Ca–Zn": 3.18}, "neighbours": {"Ca": "5 Zn (1 at 3.18, 2 at 3.29 and 2 at 3.76 Å), 6 La at 3.58 to 3.89 Å and 2 Ca at 3.71 Å", "La1": "4 Zn (1 at 3.07, 1 at 3.12 and 2 at 3.23 Å), 2 Ca at 3.58 and 3.89 Å and 6 La (2 at 3.64, 2 at 3.66 and 2 at 3.94 Å)", "La2": "4 Zn (1 at 3.05, 1 at 3.12 and 2 at 3.21 Å), 4 La (1 at 3.48, 2 at 3.94 and 1 at 4.01 Å) and 4 Ca (2 at 3.60 and 2 at 3.63 Å) [1 more Zn at 3.97 Å]", "La3": "5 Zn (1 at 3.17, 2 at 3.25 and 2 at 3.84 Å) and 8 La at 3.48 to 4.01 Å", "Zn1": "8 La (6 at 3.07 to 3.25 and 2 at 3.84 Å) and 1 Ca at 3.18 Å", "Zn2": "5 La at 3.05 to 3.23 Å and 4 Ca (2 at 3.29 and 2 at 3.76 Å)"}, "lowest_mixture_of_other_formulas": [{"formula": "La2Zn", "space_group": "I4/mmm", "share_of_atoms": 0.667, "formation_energy_eV_per_atom": -0.242, "structure_is_by_analogy": true}, {"formula": "CaLaZn2", "space_group": "Fm-3m", "share_of_atoms": 0.222, "formation_energy_eV_per_atom": -0.322, "structure_is_from": "the Materials Project"}, {"formula": "Ca", "share_of_atoms": 0.111}], "energy_above_that_mixture_meV_per_atom": 13}, "notes_on_the_results": {"notes": ["Another structure of this formula, one from Alexandria in space group P4/mmm, lies 6 meV per atom above the crystal.", "No lower state came from starting with parallel or opposed spins."]}, "run_times": {"relaxation_and_ground_state": ["The learned potential PET-MAD, first guess at the structure, which DFT may not use (12 atoms): 13 s on 4 vCPUs (AMD EPYC).", "r²SCAN single point, 2 runs (12 atoms): 28 s (120 k-points, light settings) and 64 s (36 k-points, spin-polarised) on 4 vCPUs.", "r²SCAN single point, 10 runs (12 atoms): from 16 s to 46 s (both of those: 120 k-points, spin-polarised, light settings) on 16 vCPUs, summing to 4.0 min.", "r²SCAN relaxation (12 atoms, 120 k-points, 6 steps): 19 s on 16 vCPUs (AMD EPYC).", "r²SCAN single point with band energies (12 atoms, 120 k-points, bands at 150 k-points): 20 s on 16 vCPUs (AMD EPYC).", "Together these used 82 vCPU-minutes."]}}